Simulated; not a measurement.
{"material": "amorphous SiO₂/largely crystalline HfO₂ with an oxide layer of 50% Gd and 50% Sm, at 3.6×10¹⁴ cations/cm²", "family": "thinner and thicker dipole layers between amorphous silica and largely crystalline hafnia", "design": {"dopant": "Sm", "codopant": "Gd", "share": 50, "cations": 4}, "added_cations_1e14_per_cm2": {"Gd": 1.81, "Sm": 1.81}, "method": "Learned potentials made this structure. NEP89 quenched the two films, and PET-MAD relaxed them, and then, with every mass set to 25 u, melted the middle of the stack at 5000 K, held it at 3200 K for 4.5 ps, cooled it to 1400 K in 9 ps and then to 100 K, and relaxed it. r²SCAN in VASP at 420 eV (PAW, Γ point, dipole correction) then relaxed it for up to 12 steps, towards 0.12 eV/Å. Atoms tagged 0 stayed where the potentials put them, and those tagged 2 moved as one body. A threshold shift is the vacuum step of a blank, which is the same stack with a layer of HfO₂, less this stack's. The learned potential is poor for open 4f shells, so it melted Y in place of Gd, and only the DFT relaxation tells the two apart. There Gd is trivalent, with its 4f electrons held in the core, so their levels are left out of the gap. The learned potential is poor for open 4f shells, so it melted Y in place of Sm, and only the DFT relaxation tells the two apart. There Sm is trivalent, with its 4f electrons held in the core, so their levels are left out of the gap. Our DFT code has no PAW file of Eu, Gd or Yb with 4f in the core, so VASP calculated these cells. The undoped ones are our DFT code's. The blank's layer has as many cations as this one. What HSE06 adds to the blank is taken from a blank with eight. No cell was tested for whether bonds still join the silica to the hafnia.", "check_against_measurements": "At this dose the method failed its check. With La, Al and Y, mean shifts from the blank were 0.165 V off, where predicting no shift gives 0.166, though the three came out in the measured order. From the stack with no layer, which wasn't the check's zero, they were 0.05 V off. The measured values were interpolated or scaled from other doses, and the other elements and quantities are unchecked at this one. Measured with Gd alone, in other stacks: about −0.35 V from a cap of unknown dose, though +0.11 V without the gate's silicon overlayer (Caraveo-Frescas et al., Applied Physics Letters, 2012). No measured shift was compared for Sm.", "limits": "There is no silicon channel, gate metal or fixed charge, and the layer was put at the interface by hand. The potentials have no explicit long-range electrostatics. PET-MAD's energies favour large dipoles more than r²SCAN's do, so it probably exaggerates differences between layers. The slab's free faces can set its gap. The melt's height is fixed by an assumed volume for each oxide, which the added thickness mostly repeats.", "note": "This is one small glass. Its step scatters from glass to glass by 0.6 to 1.2 V, depending on the layer, so only the mean of many is a prediction. A state's shares are of its weight inside VASP's PAW spheres, and another division would give other shares.", "caution": "Some of these results are doubtful; see the notes after them.", "zero_of_the_shifts": "The blank only adds HfO₂ to HfO₂, which should shift nothing, yet its vacuum step lies 0.21 ± 0.05 V from that of the stack with no layer, for an unknown cause. So the zero of these shifts is unsure by about that much, and those from the blank were mostly more negative than the measured ones.", "threshold_shift_of_all_cells_V": {"mean": -0.301, "standard_error": 0.076, "cells": 128, "mean_from_the_stack_with_no_layer": -0.088}, "r2SCAN": {"vacuum_step_hafnia_less_silica_eV": -1.254, "slab_gap_eV": 3.841, "highest_filled_state_shares": {"Si": 0.0, "O": 0.94, "Hf": 0.06, "Gd": 0.0, "Sm": 0.0}, "lowest_empty_state_shares": {"Si": 0.0, "O": 0.16, "Hf": 0.77, "Gd": 0.07, "Sm": 0.0}, "threshold_shift_V": -0.567, "largest_force_left_eV_per_angstrom": 0.363, "dopants": {"Gd": {"effective_coordination_number": 5.95, "oxygen_bond_angstrom": 2.341, "share_of_its_oxygens_on_Si": 0.46, "share_of_its_oxygens_on_Hf": 0.77}, "Sm": {"effective_coordination_number": 5.25, "oxygen_bond_angstrom": 2.328, "share_of_its_oxygens_on_Si": 0.92, "share_of_its_oxygens_on_Hf": 0.58}}, "Si_O_Si_bridges": 39, "oxygens_on_one_Si": 18, "O_O_bonds": 0}, "structure_from_the_learned_potentials": {"cell_angstrom": [10.5, 10.5, 28.0], "elements": "Si Si Si O O O O O Si O O O O O O O O O Si O Si O O O Si O O O O O Si O Si O O Si Si O Si Si Si O O O Si O O O Si O O Si O Si Si O O O O O O O O Si O O O Si Si O Si Si Hf O O Hf Hf O Hf O O O O O O Hf O Hf O Hf Hf O O Hf Hf O O O O Hf O O Hf O O O O Hf Hf Hf O Hf O O O O O Hf O O O O O Hf O Hf Hf O Hf O O O Hf O Hf O O O O O Hf O O O O O O O Gd Sm O Gd Sm O", "tags": "1010001100100101101101001010101101011000111101100110110100011001010110001221222122211212222212121222111211211122111121211121212211112222212111211111111111", "positions_angstrom": [[5.864, 8.053, 11.399], [5.356, 6.507, 5.92], [5.396, 1.847, 9.255], [4.18, 5.397, 5.759], [1.628, 4.806, 5.687], [1.114, 8.47, 7.854], [4.402, 2.854, 10.066], [5.08, 4.872, 12.438], [8.049, 5.33, 6.131], [6.78, 2.412, 8.584], [0.323, 1.21, 16.412], [6.089, 2.103, 6.068], [2.906, 4.525, 7.983], [0.158, 9.325, 12.904], [0.042, 10.028, 6.055], [9.423, 3.918, 18.164], [6.717, 6.591, 11.462], [6.75, 5.894, 5.326], [3.441, 5.488, 9.197], [6.75, 9.332, 11.827], [1.043, 8.726, 6.261], [5.405, 8.174, 9.857], [2.514, 9.02, 5.702], [9.442, 9.755, 8.388], [0.288, 1.926, 9.493], [4.476, 9.098, 7.606], [4.663, 7.934, 12.473], [7.927, 3.803, 6.64], [10.089, 6.874, 12.125], [8.487, 1.21, 6.837], [8.645, 3.819, 10.616], [1.652, 2.762, 9.733], [0.017, 8.71, 9.011], [9.143, 3.889, 12.158], [3.513, 2.834, 6.046], [0.614, 8.052, 11.912], [7.511, 7.352, 15.6], [0.571, 7.324, 5.601], [4.574, 1.642, 6.419], [4.758, 7.742, 8.44], [3.306, 8.55, 13.135], [0.319, 0.75, 10.539], [5.843, 0.638, 10.216], [5.924, 1.399, 12.71], [0.358, 5.767, 6.04], [9.384, 2.732, 9.687], [0.792, 8.752, 10.448], [5.62, 6.753, 7.502], [9.351, 6.058, 8.566], [2.745, 4.853, 10.533], [8.965, 5.166, 9.813], [4.083, 9.208, 6.025], [5.022, 5.446, 9.728], [2.902, 3.208, 10.644], [9.804, 0.37, 7.259], [9.568, 7.456, 9.273], [4.896, 7.964, 5.3], [0.142, 5.61, 7.661], [4.504, 1.344, 8.024], [8.171, 1.068, 11.68], [2.828, 2.432, 12.074], [0.369, 1.413, 7.964], [4.37, 0.25, 5.601], [5.884, 5.138, 11.065], [9.456, 5.36, 5.305], [4.49, 5.674, 16.043], [3.315, 7.041, 8.606], [0.775, 1.991, 15.051], [6.703, 0.469, 11.58], [8.207, 6.273, 7.452], [3.06, 4.377, 6.36], [7.349, 2.369, 7.048], [4.104, 1.49, 13.658], [9.931, 5.107, 22.643], [6.435, 7.914, 22.699], [8.098, 5.447, 18.482], [1.185, 9.065, 22.268], [9.933, 10.357, 22.644], [8.182, 3.815, 22.272], [3.205, 10.15, 12.769], [1.183, 7.595, 20.877], [1.182, 5.071, 20.685], [2.932, 5.108, 22.639], [9.919, 6.311, 19.014], [7.328, 4.135, 14.195], [2.933, 1.232, 21.169], [2.798, 6.031, 19.086], [8.185, 9.064, 22.272], [6.43, 2.665, 22.7], [6.432, 1.228, 21.174], [1.182, 3.815, 22.267], [8.181, 2.344, 20.886], [6.628, 1.252, 19.196], [2.934, 6.482, 21.169], [6.446, 0.031, 15.993], [4.691, 10.321, 20.686], [3.97, 7.965, 17.724], [2.934, 7.918, 22.694], [4.688, 5.072, 20.687], [4.683, 3.815, 22.27], [4.969, 0.337, 17.497], [3.193, 1.285, 19.036], [5.552, 4.91, 14.38], [8.184, 7.594, 20.883], [0.798, 3.576, 15.103], [1.644, 6.068, 16.803], [8.182, 5.068, 20.689], [5.162, 2.294, 18.321], [1.214, 1.253, 18.193], [0.985, 5.1, 18.54], [4.686, 7.596, 20.881], [9.931, 1.229, 21.172], [2.25, 1.456, 14.614], [6.315, 6.409, 18.983], [4.949, 0.192, 14.845], [4.376, 3.232, 14.706], [8.182, 10.319, 20.69], [9.729, 9.578, 14.643], [6.432, 5.105, 22.646], [6.916, 8.636, 16.366], [0.486, 8.842, 15.911], [2.122, 7.723, 12.393], [1.181, 10.321, 20.685], [2.196, 8.043, 16.446], [9.936, 7.917, 22.695], [3.913, 9.741, 18.675], [4.687, 9.065, 22.27], [1.181, 2.344, 20.878], [8.22, 2.296, 18.384], [1.573, 3.251, 17.868], [9.914, 1.265, 19.014], [6.786, 3.756, 18.55], [6.434, 6.479, 21.173], [4.684, 2.346, 20.88], [9.932, 6.48, 21.171], [6.434, 10.355, 22.648], [2.934, 10.358, 22.638], [7.951, 6.216, 16.658], [2.931, 2.668, 22.693], [3.131, 8.244, 14.733], [4.565, 5.927, 18.107], [2.132, 9.807, 17.768], [9.933, 2.667, 22.697], [7.04, 1.828, 16.797], [8.778, 7.793, 14.614], [4.154, 3.897, 17.807], [6.995, 3.975, 10.817], [10.276, 1.319, 13.914], [2.731, 4.123, 15.994], [8.477, 5.934, 13.051], [6.608, 6.682, 14.416], [8.169, 2.211, 13.468], [1.275, 0.719, 12.322], [8.062, 0.22, 14.788]]}, "structure_after_r2SCAN": {"cell_angstrom": [10.5, 10.5, 28.0], "elements": "Si Si Si O O O O O Si O O O O O O O O O Si O Si O O O Si O O O O O Si O Si O O Si Si O Si Si Si O O O Si O O O Si O O Si O Si Si O O O O O O O O Si O O O Si Si O Si Si Hf O O Hf Hf O Hf O O O O O O Hf O Hf O Hf Hf O O Hf Hf O O O O Hf O O Hf O O O O Hf Hf Hf O Hf O O O O O Hf O O O O O Hf O Hf Hf O Hf O O O Hf O Hf O O O O O Hf O O O O O O O Gd Sm O Gd Sm O", "tags": "1010001100100101101101001010101101011000111101100110110100011001010110001221222122211212222212121222111211211122111121211121212211112222212111211111111111", "positions_angstrom": [[5.917, 8.093, 11.388], [5.356, 6.507, 5.92], [5.396, 1.843, 9.256], [4.18, 5.397, 5.759], [1.628, 4.806, 5.687], [1.114, 8.47, 7.854], [4.374, 2.836, 10.053], [5.081, 4.931, 12.449], [8.049, 5.33, 6.131], [6.78, 2.412, 8.584], [0.312, 1.109, 16.393], [6.089, 2.103, 6.068], [2.906, 4.525, 7.983], [0.222, 9.278, 12.849], [0.042, 10.028, 6.055], [9.448, 3.918, 18.172], [6.738, 6.621, 11.429], [6.75, 5.894, 5.326], [3.423, 5.482, 9.205], [6.836, 9.361, 11.768], [1.043, 8.726, 6.261], [5.394, 8.176, 9.86], [2.514, 9.02, 5.702], [9.442, 9.755, 8.388], [0.194, 1.83, 9.512], [4.476, 9.098, 7.606], [4.76, 8.018, 12.508], [7.927, 3.803, 6.64], [10.27, 6.79, 12.094], [8.487, 1.21, 6.837], [8.643, 3.804, 10.613], [1.608, 2.467, 10.099], [0.017, 8.71, 9.011], [9.206, 3.809, 12.128], [3.513, 2.834, 6.046], [0.729, 8.022, 11.882], [7.568, 7.349, 15.593], [0.571, 7.324, 5.601], [4.574, 1.642, 6.419], [4.758, 7.742, 8.44], [3.384, 8.587, 13.164], [0.034, 0.575, 10.442], [5.842, 0.647, 10.223], [5.928, 1.375, 12.729], [0.358, 5.767, 6.04], [9.384, 2.767, 9.623], [0.883, 8.702, 10.405], [5.62, 6.753, 7.502], [9.351, 6.058, 8.566], [2.675, 4.795, 10.5], [8.959, 5.17, 9.821], [4.083, 9.208, 6.025], [4.989, 5.434, 9.758], [2.934, 3.188, 10.74], [9.804, 0.37, 7.259], [9.562, 7.46, 9.27], [4.896, 7.964, 5.3], [0.142, 5.61, 7.661], [4.504, 1.344, 8.024], [8.16, 1.189, 11.655], [2.966, 2.506, 12.21], [0.369, 1.413, 7.964], [4.37, 0.25, 5.601], [5.897, 5.175, 11.081], [9.456, 5.36, 5.305], [4.532, 5.647, 16.04], [3.315, 7.041, 8.606], [0.793, 1.947, 15.073], [6.729, 0.502, 11.581], [8.207, 6.273, 7.452], [3.06, 4.377, 6.36], [7.349, 2.369, 7.048], [4.164, 1.476, 13.735], [9.938, 5.086, 22.577], [6.441, 7.893, 22.632], [8.111, 5.42, 18.442], [1.191, 9.044, 22.201], [9.94, 10.336, 22.578], [8.188, 3.794, 22.206], [3.229, 10.194, 12.841], [1.19, 7.574, 20.811], [1.188, 5.05, 20.619], [2.938, 5.086, 22.573], [9.936, 6.295, 18.976], [7.343, 4.118, 14.17], [2.94, 1.21, 21.103], [2.802, 6.054, 19.038], [8.191, 9.043, 22.206], [6.436, 2.644, 22.633], [6.438, 1.207, 21.108], [1.189, 3.794, 22.201], [8.187, 2.323, 20.819], [6.606, 1.293, 19.124], [2.94, 6.46, 21.103], [6.576, 0.008, 16.003], [4.698, 10.3, 20.62], [4.042, 7.979, 17.682], [2.94, 7.896, 22.628], [4.695, 5.05, 20.621], [4.69, 3.794, 22.203], [5.012, 0.481, 17.465], [3.182, 1.289, 19.012], [5.594, 4.914, 14.385], [8.19, 7.573, 20.817], [0.639, 3.53, 15.086], [1.672, 6.048, 16.775], [8.188, 5.047, 20.623], [5.012, 2.36, 18.537], [1.198, 1.22, 18.153], [0.977, 5.084, 18.478], [4.692, 7.574, 20.815], [9.937, 1.208, 21.106], [2.381, 1.627, 14.845], [6.327, 6.378, 18.943], [5.062, 0.188, 14.875], [4.502, 3.228, 14.709], [8.188, 10.298, 20.623], [9.815, 9.542, 14.59], [6.439, 5.084, 22.58], [6.977, 8.616, 16.393], [0.555, 8.799, 15.871], [2.246, 7.754, 12.37], [1.188, 10.299, 20.619], [2.236, 8.02, 16.438], [9.942, 7.896, 22.629], [3.988, 9.765, 18.57], [4.693, 9.044, 22.204], [1.187, 2.323, 20.812], [8.235, 2.286, 18.327], [1.543, 3.201, 17.828], [9.924, 1.255, 18.984], [6.76, 3.736, 18.428], [6.441, 6.458, 21.107], [4.69, 2.325, 20.814], [9.938, 6.459, 21.105], [6.44, 10.334, 22.582], [2.941, 10.337, 22.572], [7.996, 6.19, 16.632], [2.937, 2.646, 22.627], [3.19, 8.244, 14.746], [4.567, 5.926, 18.064], [2.199, 9.793, 17.724], [9.94, 2.646, 22.63], [7.517, 1.682, 16.625], [8.852, 7.774, 14.621], [4.088, 3.908, 17.818], [7.0, 4.001, 10.835], [10.41, 1.203, 13.886], [2.717, 4.026, 15.914], [8.563, 5.914, 13.04], [6.644, 6.685, 14.426], [8.24, 2.167, 13.58], [1.304, 0.766, 12.099], [8.09, 0.056, 14.652]]}, "notes_on_the_results": {"known_limit": "Where our DFT code holds a lanthanide's 4f shell in the core, it uses pslibrary's PAW files with an added f projector. That projector was set by agreement with VASP, so a repeat in VASP isn't wholly independent. "}, "run_times": ["melt and quench of 2 cells with the learned potential PET-MAD, 64 runs (154 atoms): 2,703 to 4,880 s each on 4 vCPUs (AMD EPYC).", "r²SCAN relaxation in VASP, 128 runs (154 atoms): 825 to 3,685 s each on 16 vCPUs (AMD EPYC, Intel Xeon).", "HSE06 single point in VASP, 4 runs (154 atoms): 1,452 to 1,565 s each on 16 vCPUs (AMD EPYC)."]}